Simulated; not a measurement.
{"formula": "CrRh4", "space_group": "I4/m", "property": "Bader charges", "method": {"name": "r²SCAN, with Bader's analysis of the density", "program": "our DFT code", "known_error": "In our tests on over 100 crystals, our DFT code's and VASP's mean charges of an element differed by 0.01 e in the median, and by about 0.3 e at most, in perchlorates, where our DFT code's match a calculation with all the electrons."}, "notes": ["A Bader charge is not an oxidation state: in a salt it's usually smaller, and in an alloy it also counts how the atoms share the space.", "Our own script averages the atoms' charges, and gives any maximum of the density on a bond between two like atoms of a non-metal or metalloid to those atoms.", "Electrons between the atoms, as in an electride, count as an atom's unless the density has a maximum there.", "The remaining notes are on the crystal's structure and ground state.", "r²SCAN puts the magnetic metals Cr, Fe and Co too low in energy beside many of their compounds, so one that has been made can seem unstable, most of all where that element is among its competing phases.", "r²SCAN can give a metal moments that are too large, or that the real one lacks, and can choose the wrong order."], "values": {"mean_charges_e": {"Cr": 1.01, "Rh": -0.25}, "mean_basin_volumes_Å3": {"Cr": 9.7, "Rh": 14.6}}, "structure": {"cell": {"a": 5.986, "c": 3.806}, "sites": [["Cr", "2a", 0, 0, 0], ["Rh", "8h", 0.2003, 0.398, 0]], "relaxed_in": "r²SCAN", "starting_structure": "a calculated one from the Alexandria database"}, "ground_state": {"method": "r²SCAN", "program": "our DFT code", "energy_above_hull_meV_per_atom": 36, "magnetic_order": "ferromagnetic"}, "run_times": {"this_property": ["Our DFT code, r²SCAN single point with Bader charges (5 atoms, 1,296 k-points, spin-polarised): 36 s on 4 vCPUs (AMD EPYC)."]}}